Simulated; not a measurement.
{"material": "amorphous SiO₂/largely crystalline HfO₂ with an oxide layer of 75% Yb and 25% Mg", "family": "dipole layers between amorphous silica and largely crystalline hafnia", "design": {"dopant": "Mg", "codopant": "Yb", "share": 75}, "added_cations_1e14_per_cm2": {"Mg": 1.81, "Yb": 5.44}, "method": "Learned potentials made this structure. NEP89 quenched the two films, and PET-MAD relaxed them, and then, with every mass set to 25 u, melted the middle of the stack at 5000 K, held it at 3200 K for 4.5 ps, cooled it to 1400 K in 9 ps and then to 100 K, and relaxed it. r²SCAN in VASP at 420 eV (PAW, Γ point, dipole correction) then relaxed it for up to 12 steps, towards 0.12 eV/Å. Atoms tagged 0 stayed where the potentials put them, and those tagged 2 moved as one body. A threshold shift is the vacuum step of a blank, which is the same stack with a layer of HfO₂, less this stack's. The learned potential is poor for open 4f shells, so it melted Lu in place of Yb, and only the DFT relaxation tells the two apart. There Yb is trivalent, with its 4f electrons held in the core, so their levels are left out of the gap. Our DFT code has no PAW file of Eu, Gd or Yb with 4f in the core, so VASP calculated these cells. The undoped ones are our DFT code's.", "check_against_measurements": "This method missed its check: for six elements, differences between mean shifts were 0.32 V off, where 0.25 was allowed and predicting no change gives 0.44. That supports a large change's direction, and not its size. The other quantities are unchecked. No measured shift was compared for Yb.", "limits": "There is no silicon channel, gate metal or fixed charge, and the layer was put at the interface by hand. The potentials have no explicit long-range electrostatics. PET-MAD's energies favour large dipoles more than r²SCAN's do, so it probably exaggerates differences between layers. The slab's free faces can set its gap. The melt's height is fixed by an assumed volume for each oxide, which the added thickness mostly repeats.", "note": "This is one small glass. Its step scatters from glass to glass by 0.6 to 1.2 V, depending on the layer, so only the mean of many is a prediction. A state's shares are of its weight inside VASP's PAW spheres, and another division would give other shares.", "zero_of_the_shifts": "The blank only adds HfO₂ to HfO₂, which should shift nothing, yet its vacuum step lies 0.26 ± 0.05 V from that of the stack with no layer, for an unknown cause. So the zero of these shifts is unsure by about that much, and those from the blank were mostly more negative than the measured ones.", "threshold_shift_of_all_cells_V": {"mean": -0.277, "standard_error": 0.067, "cells": 126, "mean_from_the_stack_with_no_layer": -0.003}, "r2SCAN": {"vacuum_step_hafnia_less_silica_eV": -1.261, "slab_gap_eV": 3.933, "highest_filled_state_shares": {"O": 0.88, "Si": 0.0, "Hf": 0.09, "Yb": 0.03, "Mg": 0.0}, "lowest_empty_state_shares": {"O": 0.13, "Si": 0.0, "Hf": 0.86, "Yb": 0.0, "Mg": 0.0}, "threshold_shift_V": 0.377, "largest_force_left_eV_per_angstrom": 0.192, "dopants": {"Mg": {"effective_coordination_number": 4.03, "oxygen_bond_angstrom": 1.991, "share_of_its_oxygens_on_Si": 0.71, "share_of_its_oxygens_on_Hf": 0.14}, "Yb": {"effective_coordination_number": 4.99, "oxygen_bond_angstrom": 2.197, "share_of_its_oxygens_on_Si": 0.28, "share_of_its_oxygens_on_Hf": 0.68}}, "Si_O_Si_bridges": 43, "oxygens_on_one_Si": 9, "O_O_bonds": 0}, "structure_from_the_learned_potentials": {"cell_angstrom": [10.5, 10.5, 29.0], "elements": "O Si O O O O Si O O O Si O O Si O O Si Si Si O O Si O O O Si Si O Si O O O Si O O Si Si O O Si O Si O Si O O O O Si Si O O Si O O Si O O Si O O O O O O O Si O O O Si O O O Hf O O O O O Hf O O Hf O O Hf O O O Hf O O O Hf O O O Hf O Hf O O O O O O O O O O O Hf O O Hf Hf Hf O O Hf O O Hf Hf Hf Hf Hf Hf Hf O O O Hf Hf Hf O O O O O O Hf O Yb Mg Yb O O Yb O O O Yb O O Mg Yb O O O O Yb", "tags": "0100100010110011011101001011001101001001100010000001001000010111011011111122122211121122122121122121112221121222221121222221212221111111211112121111111111111111111", "positions_angstrom": [[7.891, 5.193, 6.472], [8.044, 2.53, 11.614], [6.822, 0.282, 8.202], [1.609, 0.13, 8.153], [2.154, 1.674, 10.237], [0.536, 1.276, 6.031], [8.693, 3.921, 7.137], [8.406, 7.182, 8.174], [3.856, 8.661, 11.893], [0.491, 7.145, 8.066], [8.623, 4.91, 10.153], [7.808, 1.849, 10.096], [2.058, 3.404, 5.523], [9.74, 7.282, 9.112], [9.602, 6.215, 10.306], [7.038, 8.865, 9.994], [4.563, 2.6, 8.411], [2.311, 8.269, 11.587], [3.661, 4.076, 10.979], [7.076, 5.349, 10.231], [5.439, 8.671, 7.906], [2.221, 0.849, 11.607], [3.94, 5.146, 5.384], [1.858, 6.798, 5.793], [2.885, 5.099, 9.98], [4.308, 0.776, 6.082], [5.856, 6.08, 10.983], [1.329, 1.481, 12.764], [6.03, 9.64, 9.056], [7.02, 7.79, 6.0], [6.064, 9.842, 12.484], [3.72, 0.663, 12.114], [7.302, 1.797, 8.468], [10.02, 8.762, 9.663], [4.41, 7.724, 5.638], [0.564, 7.515, 6.47], [10.29, 10.007, 10.6], [9.622, 7.086, 5.842], [4.414, 2.258, 5.334], [2.002, 2.843, 13.483], [8.815, 1.716, 12.818], [1.221, 1.483, 8.955], [6.127, 2.892, 8.509], [3.434, 6.524, 6.12], [4.877, 4.948, 11.715], [3.928, 3.719, 7.457], [5.436, 10.142, 5.725], [4.317, 1.161, 7.674], [8.194, 6.815, 6.593], [3.628, 3.622, 5.868], [8.135, 2.38, 7.184], [1.484, 9.842, 11.197], [0.884, 2.815, 6.452], [3.536, 6.479, 7.73], [10.356, 0.915, 9.757], [1.424, 10.497, 6.531], [8.848, 4.271, 8.697], [2.868, 0.084, 5.794], [5.616, 8.594, 6.289], [9.026, 3.843, 11.282], [0.703, 9.109, 6.212], [6.489, 6.93, 12.206], [2.741, 3.594, 12.21], [4.866, 10.286, 10.008], [10.112, 3.799, 6.363], [4.198, 2.92, 9.976], [3.385, 6.512, 9.355], [1.507, 2.741, 7.968], [4.887, 6.802, 9.917], [9.376, 9.801, 11.873], [4.749, 10.01, 11.598], [2.36, 7.572, 10.112], [2.709, 6.55, 16.562], [4.274, 8.849, 18.477], [10.017, 0.679, 22.137], [8.27, 10.063, 21.85], [10.072, 0.875, 20.066], [6.518, 9.741, 23.662], [8.268, 7.34, 21.658], [8.265, 2.09, 21.65], [8.157, 7.762, 15.971], [9.711, 0.735, 15.366], [1.195, 5.58, 18.407], [4.766, 8.594, 23.239], [6.204, 8.758, 16.31], [6.372, 1.141, 19.85], [1.266, 8.595, 23.242], [1.266, 4.817, 21.852], [7.983, 8.782, 14.155], [4.766, 10.064, 21.847], [8.266, 3.341, 23.236], [10.173, 8.174, 15.827], [8.267, 4.815, 21.85], [4.968, 6.27, 17.797], [8.119, 7.208, 19.331], [3.018, 2.048, 23.606], [3.021, 7.3, 23.615], [5.272, 3.986, 15.507], [6.517, 5.928, 22.141], [4.353, 1.092, 17.63], [1.094, 2.26, 19.53], [9.881, 6.553, 20.028], [4.764, 4.816, 21.851], [6.513, 7.3, 23.61], [6.516, 2.049, 23.604], [3.135, 6.387, 19.934], [8.476, 8.725, 17.87], [4.763, 7.341, 21.655], [6.61, 8.582, 19.655], [4.764, 2.09, 21.65], [10.013, 2.047, 23.609], [1.266, 10.065, 21.85], [3.016, 0.679, 22.135], [1.263, 7.343, 21.66], [0.783, 3.596, 14.167], [8.419, 2.151, 19.45], [8.268, 8.593, 23.241], [4.553, 2.213, 19.453], [3.015, 9.741, 23.663], [1.263, 2.092, 21.652], [4.765, 3.341, 23.236], [10.018, 9.74, 23.666], [10.014, 7.298, 23.618], [1.203, 7.129, 19.512], [10.016, 5.931, 22.144], [3.034, 5.039, 18.008], [1.265, 3.343, 23.238], [6.518, 0.678, 22.135], [3.015, 5.931, 22.143], [3.975, 2.64, 16.201], [8.316, 0.851, 17.931], [3.061, 0.795, 19.95], [7.876, 3.907, 15.434], [4.28, 7.849, 16.549], [5.011, 7.303, 19.609], [2.697, 10.19, 18.136], [6.516, 4.489, 23.664], [6.557, 6.043, 20.021], [4.003, 7.742, 14.61], [2.846, 3.414, 19.543], [6.851, 6.423, 15.028], [10.016, 4.488, 23.666], [6.697, 4.636, 17.045], [3.014, 4.489, 23.666], [5.901, 8.152, 13.902], [9.069, 10.388, 13.719], [9.472, 2.684, 14.648], [2.468, 3.627, 16.765], [1.188, 8.901, 18.626], [6.44, 4.578, 13.875], [10.038, 3.34, 19.309], [4.88, 3.648, 18.008], [7.879, 6.261, 17.529], [6.614, 10.07, 18.157], [1.24, 1.064, 17.847], [2.725, 9.295, 16.321], [7.659, 8.79, 11.746], [10.032, 10.232, 17.225], [6.778, 3.145, 12.389], [7.436, 3.532, 18.425], [1.563, 7.755, 12.875], [3.163, 2.281, 14.454], [1.665, 7.748, 15.068]]}, "structure_after_r2SCAN": {"cell_angstrom": [10.5, 10.5, 29.0], "elements": "O Si O O O O Si O O O Si O O Si O O Si Si Si O O Si O O O Si Si O Si O O O Si O O Si Si O O Si O Si O Si O O O O Si Si O O Si O O Si O O Si O O O O O O O Si O O O Si O O O Hf O O O O O Hf O O Hf O O Hf O O O Hf O O O Hf O O O Hf O Hf O O O O O O O O O O O Hf O O Hf Hf Hf O O Hf O O Hf Hf Hf Hf Hf Hf Hf O O O Hf Hf Hf O O O O O O Hf O Yb Mg Yb O O Yb O O O Yb O O Mg Yb O O O O Yb", "tags": "0100100010110011011101001011001101001001100010000001001000010111011011111122122211121122122121122121112221121222221121222221212221111111211112121111111111111111111", "positions_angstrom": [[7.891, 5.193, 6.472], [7.948, 2.556, 11.586], [6.822, 0.282, 8.202], [1.609, 0.13, 8.153], [2.145, 1.704, 10.221], [0.536, 1.276, 6.031], [8.693, 3.921, 7.137], [8.406, 7.182, 8.174], [3.802, 8.715, 11.834], [0.491, 7.145, 8.066], [8.576, 4.94, 10.13], [7.804, 1.846, 10.079], [2.058, 3.404, 5.523], [9.74, 7.282, 9.112], [9.579, 6.224, 10.308], [7.009, 8.854, 10.02], [4.563, 2.6, 8.411], [2.258, 8.322, 11.501], [3.591, 4.099, 10.926], [7.028, 5.401, 10.133], [5.439, 8.671, 7.906], [2.17, 0.879, 11.582], [3.94, 5.146, 5.384], [1.858, 6.798, 5.793], [2.83, 5.134, 9.933], [4.308, 0.776, 6.082], [5.807, 6.105, 10.903], [1.22, 1.505, 12.688], [6.03, 9.64, 9.056], [7.02, 7.79, 6.0], [6.01, 9.909, 12.411], [3.667, 0.705, 12.085], [7.302, 1.797, 8.468], [10.007, 8.774, 9.639], [4.41, 7.724, 5.638], [0.564, 7.515, 6.47], [10.259, 10.039, 10.555], [9.622, 7.086, 5.842], [4.414, 2.258, 5.334], [1.859, 2.897, 13.376], [8.717, 1.764, 12.791], [1.221, 1.483, 8.955], [6.127, 2.892, 8.509], [3.434, 6.524, 6.12], [4.819, 4.973, 11.633], [3.928, 3.719, 7.457], [5.436, 10.142, 5.725], [4.317, 1.161, 7.674], [8.194, 6.815, 6.593], [3.628, 3.622, 5.868], [8.135, 2.38, 7.184], [1.454, 9.88, 11.137], [0.884, 2.815, 6.452], [3.536, 6.479, 7.73], [10.332, 0.942, 9.714], [1.424, 10.497, 6.531], [8.848, 4.271, 8.697], [2.868, 0.084, 5.794], [5.616, 8.594, 6.289], [8.91, 3.897, 11.3], [0.703, 9.109, 6.212], [6.431, 6.88, 12.179], [2.616, 3.655, 12.123], [4.842, 10.325, 9.953], [10.112, 3.799, 6.363], [4.169, 2.938, 9.959], [3.337, 6.547, 9.327], [1.507, 2.741, 7.968], [4.826, 6.871, 9.898], [9.353, 9.853, 11.83], [4.694, 10.072, 11.537], [2.319, 7.633, 10.032], [2.454, 6.851, 16.521], [4.098, 9.058, 18.224], [9.835, 0.898, 21.8], [8.088, 10.282, 21.513], [9.899, 1.041, 19.706], [6.336, 9.96, 23.325], [8.086, 7.558, 21.321], [8.083, 2.308, 21.314], [8.02, 7.912, 15.802], [9.572, 0.804, 15.275], [1.025, 5.624, 18.223], [4.585, 8.812, 22.902], [6.02, 8.923, 16.044], [6.192, 1.329, 19.568], [1.084, 8.814, 22.906], [1.084, 5.035, 21.516], [7.884, 8.8, 13.934], [4.584, 10.283, 21.511], [8.084, 3.559, 22.9], [10.021, 8.339, 15.678], [8.086, 5.033, 21.514], [4.817, 6.454, 17.513], [7.941, 7.427, 19.081], [2.836, 2.267, 23.269], [2.84, 7.518, 23.278], [5.15, 4.181, 15.228], [6.335, 6.147, 21.805], [4.239, 1.265, 17.362], [0.923, 2.461, 19.21], [9.721, 6.78, 19.716], [4.583, 5.034, 21.514], [6.332, 7.519, 23.273], [6.334, 2.267, 23.268], [2.965, 6.59, 19.633], [8.278, 8.924, 17.644], [4.581, 7.559, 21.318], [6.409, 8.779, 19.371], [4.583, 2.308, 21.314], [9.831, 2.266, 23.272], [1.084, 10.284, 21.513], [2.834, 0.898, 21.799], [1.082, 7.561, 21.323], [0.633, 3.651, 14.034], [8.226, 2.359, 19.128], [8.086, 8.811, 22.904], [4.392, 2.396, 19.162], [2.834, 9.96, 23.326], [1.081, 2.311, 21.316], [4.583, 3.559, 22.9], [9.836, 9.958, 23.329], [9.832, 7.516, 23.282], [1.042, 7.281, 19.161], [9.834, 6.149, 21.808], [2.877, 5.199, 17.764], [1.083, 3.561, 22.902], [6.337, 0.896, 21.798], [2.834, 6.149, 21.806], [3.902, 2.843, 15.964], [8.082, 1.051, 17.639], [2.891, 0.99, 19.645], [7.749, 4.063, 15.225], [4.104, 8.034, 16.342], [4.839, 7.499, 19.313], [2.545, 10.393, 17.836], [6.334, 4.707, 23.327], [6.378, 6.253, 19.72], [3.838, 7.753, 14.447], [2.682, 3.574, 19.237], [6.701, 6.535, 14.936], [9.834, 4.706, 23.33], [6.547, 4.869, 16.753], [2.833, 4.707, 23.329], [5.743, 8.217, 13.762], [8.987, 10.448, 13.645], [9.337, 2.765, 14.621], [2.388, 3.874, 16.428], [1.039, 9.102, 18.332], [6.388, 4.742, 13.637], [9.851, 3.494, 18.946], [4.723, 3.849, 17.748], [7.763, 6.44, 17.316], [6.39, 10.273, 17.883], [1.118, 1.273, 17.555], [2.598, 9.498, 16.04], [7.654, 8.82, 11.779], [9.866, 10.414, 17.172], [6.64, 3.149, 12.29], [7.248, 3.727, 18.134], [1.435, 7.786, 12.73], [3.041, 2.322, 14.309], [1.486, 7.941, 14.912]]}, "run_times": ["melt and quench of 2 cells with the learned potential PET-MAD, 64 runs (163 atoms): 2,110 to 5,695 s each on 4 vCPUs (AMD EPYC, Intel Xeon).", "r²SCAN relaxation in VASP, 128 runs (163 atoms): 940 to 15,876 s each on 16 vCPUs (AMD EPYC, Intel Xeon).", "HSE06 single point in VASP, 4 runs (163 atoms): 1,570 to 2,206 s each on 16 vCPUs (AMD EPYC)."]}